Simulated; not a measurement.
{"formula": "Sr2CaReO6", "space_group": "P2_1/c", "property": "band gap", "method": {"name": "HSE06, without phonons or spin–orbit coupling", "program": "dft", "known_error": "In our one test on a magnet of a 4d or 5d metal HSE06's gap was about 2 eV wider than the measured one, and in 44 magnetic insulators of 3d metals it missed by 0.7 eV on average."}, "notes": ["The least direct gap is taken within one spin.", "HSE06's band edges were sought on its k-mesh, at points where the ground state's bands lie at or near their edges, and where its own levels pointed to a narrower gap. So a place that symmetry doesn't fix is usually taken from those bands, and is only rough.", "HSE06 with spin–orbit coupling isn't set up here for magnets.", "Spin–orbit coupling, which is left out, may change this gap.", "An atomic sphere holds only a third to three quarters of a 4d or 5d ion's spin.", "Coordinates of k are in the reciprocal axes of the conventional cell.", "The remaining notes are on the crystal's structure and ground state.", "Without a U, r²SCAN can turn an insulating oxide or halide with moments into a metal.", "The magnetic orders were compared without spin–orbit coupling, which is strong on Re, and can change which is lowest.", "r²SCAN can give a metal moments that are too large, or that the real one lacks, and can choose the wrong order."], "caution": "Some of these results are doubtful; see the notes after them.", "structure": {"cell": {"a": 5.739, "b": 5.842, "c": 9.964, "beta": 124.56}, "sites": [["Sr", "4e", 0.2581, 0.0428, 0.751], ["Ca", "2a", 0, 0, 0], ["Re", "2d", 0.5, 0, 0.5], ["O", "4e", 0.1949, 0.0229, 0.272], ["O", "4e", 0.267, 0.6831, 0.0347], ["O", "4e", 0.3607, 0.2283, 0.0451]], "relaxed_in": "r²SCAN", "starting_structure": "a calculated one from the Materials Project"}, "values": {"band_gap_eV": 0.98, "gap_type": "indirect", "valence_top_at": "zone-boundary point k = (0.5, 0, 0)", "conduction_bottom_at": "Γ", "least_direct_gap_eV": 1.08, "least_direct_gap_at": "near k = (0.03, 0, −0.34)", "band_gap_with_spin_orbit_eV": null, "sizes_of_the_largest_moments_within_atomic_spheres_μB": {"Re": 0.44}}, "ground_state": {"method": "r²SCAN", "program": "dft", "energy_above_hull_meV_per_atom": 0, "band_gap_eV": 0.0, "band_gap_with_spin_orbit_eV": 0.0, "magnetic_order": "ferromagnetic", "kind_of_order_is_decided_in_this_method": false}, "notes_on_the_results": {"notes": ["Both edges belong to the majority spin.", "HSE06 can hold up moments and open a false gap in a compound of a 4d or 5d metal that is really a metal, as many ruthenates and molybdates are.", "The structure was relaxed as a metal's, since r²SCAN leaves it no gap.", "The remaining notes are on the crystal's structure and ground state.", "The magnetic order is undecided, since the lowest states are too close to rank with confidence.", "Spin–orbit coupling takes the ground state's density of states at the Fermi level from 0.12 to 0.15 per eV per atom."]}, "run_times": {"this_property": ["HSE06 single point with band energies, 4 runs (20 atoms, 60 k-points, spin-polarised): from 2.1 min (bands at 5 k-points) to 2.6 min (bands at 10 k-points) on 16 vCPUs (AMD EPYC), summing to 9.3 min.", "PBEsol+U single point, 2 runs (20 atoms, 8 k-points, spin-polarised): 7 to 8 s each on 4 vCPUs (AMD EPYC).", "PBEsol+U search for the lowest filling of the orbitals (20 atoms, 8 k-points, spin-polarised, light settings): 1.8 min on 4 vCPUs (AMD EPYC).", "HSE06 single point with band energies (20 atoms, 60 k-points, bands at 12 k-points, spin-polarised): 16 min on 16 vCPUs (AMD EPYC).", "Together these used 6.9 vCPU-hours."]}}